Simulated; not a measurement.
{"formula": "Hf3CoRu2", "space_group": "P4/mmm", "property": "optical response and colour of a metal", "method": {"name": "r²SCAN", "program": "dft", "known_error": "In our tests on 21 metals, its reflectance near 633 nm missed the measured one by 4 percentage points in the median, but by 19 to 28 in copper, TiN and AuAl₂, and in an earlier test by 38 in VN."}, "notes": ["The spectrum is that of independent particles, without local fields or spin–orbit coupling. The free electrons' damping isn't calculated, but taken as 0.1 eV. The transitions between bands are smeared by 0.1 eV, and their lifetimes, which would smooth peaks and dips, are left out.", "A reflectance is a flat surface's at normal incidence, and the colour is that of its mirror reflection in daylight. They and ε are means over polarisations. The film is free-standing and has that mean ε, and the sunlight is AM1.5G. The sphere is far smaller than the wavelength, and a value for a range is a mean over photon energy.", "These are the figures of the magnetic order that is given, and can change much with that order. The plasma energy and colour can be far off if the moments are false.", "The lowest plasmon is taken as the first energy at which ε₁ rises through zero with an ε₂ under 2, or under 5 if that zero is sharp. The strongest peak of energy loss can lie far higher. Over 8 eV ε₁ often grazes zero, so the plasmon can be many eV wide, and another zero could have counted. Its energy hasn't been tested against measurement.", "The remaining notes are on the crystal's structure and ground state.", "r²SCAN puts the magnetic metals Cr, Fe and Co too low in energy beside many of their compounds, so one that has been made can seem unstable, most of all where that element is among its competing phases.", "r²SCAN can give a metal moments that are too large, or that the real one lacks, and can choose the wrong order."], "values": {"unscreened_plasma_energy_of_free_electrons_eV": 4.22, "least_unscreened_plasma_energy_over_polarisations_eV": 4.15, "polarisation_of_plasmon_and_onset": "none, as they are those of the mean ε", "lowest_plasmon_eV": 13.02, "interband_onset_eV": null, "reflectance_percent": {"450 nm": 47, "550 nm": 48, "633 nm": 48, "650 nm": 49}, "permittivity_at_633_nm": {"ε1": 8.7, "ε2": 19}, "interband_ε2": {"0.5 eV": 24, "0.75 eV": 15, "1 eV": 18, "1.25 eV": 20, "1.5 eV": 21, "2 eV": 19, "3 eV": 19, "5 eV": 14}, "colour_CIELAB": {"L*": 75, "a*": -1, "b*": 1, "C*": 1}, "sunlight_absorbed_by_an_opaque_piece_percent": 49, "daylight_through_a_10_nm_film_percent": 23, "width_of_hyperbolic_range_eV": 0.0, "absorption_of_a_small_sphere_in_water_um2_per_um3": {"400 to 700 nm": 10, "700 to 1350 nm": 4.9}, "mean_interband_ε2_from_800_to_2500_nm": 18}, "structure": {"cell": {"a": 3.207, "c": 9.673}, "sites": [["Hf", "1a", 0, 0, 0], ["Hf", "2g", 0, 0, 0.3368], ["Co", "1d", 0.5, 0.5, 0.5], ["Ru", "2h", 0.5, 0.5, 0.1679]], "relaxed_in": "r²SCAN", "starting_structure": "a calculated one from the Alexandria database"}, "ground_state": {"method": "r²SCAN", "program": "dft", "energy_above_hull_meV_per_atom": 17, "magnetic_order": "ferromagnetic"}, "notes_on_the_results": {"notes": ["The free electrons' plasma energy is 4.22 eV (4.2 across c and 4.4 along c). The mean ε₁ first rises through zero at 0.85 eV, but with an ε₂ of 19 that is too damped to count as a plasmon. The lowest zero that is sharp, or has little loss, is the plasmon at 13.02 eV.", "Up to 8 eV, the mean ε₂ of the transitions between bands has a local peak of 21 at 1.6 eV. It is already over 1 at 0.3 eV, the lowest energy that is looked at, so no onset is given. A clear window, in which it stays under 1 just above the plasmon, is looked for only where the plasmon lies under 5 eV.", "At 633 nm, depending on the polarisation, it reflects 49% across c and 47% along c, a contrast of 2 points.", "The absorption of a small sphere of it in water has no strong, clear peak between 0.5 and 5 eV, but rises to 37 μm² per μm³ by 5 eV. The sphere's plasmon needs ε₁ near −3.5 and a small ε₂.", "From 4.37 eV to 4.47 eV, ε₁ is negative for one polarisation and positive for another, and that is the widest of several such stretches. But to count as hyperbolic it has to be larger in size than ε₂ in both, and no such range is 0.05 eV wide. Within that stretch it comes nearest at 4.41 eV, where ε is −0.30 + 16i across c and 0.30 + 17i along c."]}, "run_times": {"this_property": ["r²SCAN single point with independent-particle optics (6 atoms, 968 k-points, 484-point k-mesh for the optics, 126 bands, k·p interpolation between the k-points, spin-polarised): 3.8 min on 4 vCPUs (Intel Xeon)."]}}